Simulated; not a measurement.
{"formula": "ReTe2", "space_group": "P-1", "property": "Seebeck coefficient against doping and temperature", "of": {"carriers": "electrons"}, "method": {"name": "Boltzmann equation at a constant relaxation time, on HSE06's bands with spin–orbit coupling, as our own script fitted them to its levels and r²SCAN's", "program": "The DFT code and BoltzTraP2 26.3.1", "known_error": "In our tests on 16 doped crystals with gaps under 1 eV in r²SCAN, it missed 66 measured coefficients by 20 μV/K in the median, and nine in ten by under 70."}, "notes": ["BoltzTraP2 interpolated the bands from 528 k-points that symmetry leaves distinct, and misses further points near the edges by about 1 meV.", "Each mass is that of one parabolic band with as many electrons and the same conductivity or Seebeck coefficient. Those are of the electrons alone, and count the undoped crystal's own among them.", "The values without an axis are for grains of all orientations side by side. In so low a symmetry the axes are the conductivity's principal ones, which are found anew at each doping and temperature.", "While one sign of carrier conducts, the coefficient depends on how the relaxation time changes with energy, and not on its length. The second set of values has scattering in proportion to the density of states, which in doped crystals missed measurements by more, nearly always falling short, and sometimes had the wrong sign.", "The highest power factor is sought among the dopings of 10¹⁷ to 10²¹ per cm³ that give the coefficient the carriers' own sign, and leave the Fermi level within 0.5 eV of the gap.", "Doping only moves the Fermi level in the static crystal's bands, which is crude at 10²¹ per cm³. Phonon drag and polarons are left out, and whether the crystal can be so doped or so heated isn't calculated.", "The remaining notes are on the crystal's structure and ground state.", "Without spin–orbit coupling, a narrow gap in r²SCAN+rVV10 of a compound of Sb, Te, Hg or Tl can be too wide as well as too narrow."], "caution": "Some of these results are doubtful; see the notes after them.", "values": {"net_doping_per_cm3": [1e+18, 1e+19, 1e+20, 1e+21], "seebeck_coefficient_microvolt_per_K": {"300 K": [-587, -390, -204, -66], "600 K": [-662, -483, -288, -110], "900 K": [87, -426, -330, -142]}, "seebeck_coefficient_with_scattering_by_density_of_states_microvolt_per_K": {"300 K": [-516, -320, -138, -22], "600 K": [-580, -416, -223, -63], "900 K": [284, -290, -274, -98]}, "seebeck_coefficient_by_axis_microvolt_per_K": {"best conducting": {"300 K": [-591, -394, -207, -68], "600 K": [-673, -486, -291, -113], "900 K": [55, -472, -334, -145]}, "second": {"300 K": [-586, -389, -204, -66], "600 K": [-665, -485, -290, -110], "900 K": [132, -427, -330, -140]}, "third": {"300 K": [-577, -380, -195, -55], "600 K": [-623, -471, -276, -98], "900 K": [93, -294, -319, -135]}}, "conductivity_over_relaxation_time_1e18_per_ohm_m_s": {"300 K": [0.023, 0.22, 2.2, 16], "600 K": [0.018, 0.18, 1.7, 14], "900 K": [0.085, 0.16, 1.4, 11]}, "conductivity_over_relaxation_time_by_axis_1e18_per_ohm_m_s": {"best conducting": {"300 K": [0.036, 0.36, 3.5, 28], "600 K": [0.029, 0.29, 2.8, 23], "900 K": [0.11, 0.25, 2.3, 19]}, "second": {"300 K": [0.019, 0.19, 1.8, 14], "600 K": [0.015, 0.15, 1.4, 11], "900 K": [0.073, 0.13, 1.2, 9.6]}, "third": {"300 K": [0.013, 0.13, 1.2, 7.9], "600 K": [0.0095, 0.092, 0.88, 6.4], "900 K": [0.069, 0.087, 0.67, 5.3]}}, "undoped_seebeck_coefficient_microvolt_per_K": {"600 K": 261, "900 K": 210}, "undoped_seebeck_coefficient_with_scattering_by_density_of_states_microvolt_per_K": {"600 K": 460, "900 K": 360}, "undoped_seebeck_coefficient_by_axis_microvolt_per_K": {"best conducting": {"600 K": 325, "900 K": 249}, "second": {"600 K": 228, "900 K": 202}, "third": {"600 K": 184, "900 K": 154}}, "undoped_conductivity_over_relaxation_time_1e18_per_ohm_m_s": {"600 K": 0.0039, "900 K": 0.091}, "undoped_conductivity_over_relaxation_time_by_axis_1e18_per_ohm_m_s": {"best conducting": {"600 K": 0.0053, "900 K": 0.12}, "second": {"600 K": 0.0036, "900 K": 0.079}, "third": {"600 K": 0.0029, "900 K": 0.073}}, "undoped_carriers_of_each_sign_per_cm3": {"600 K": 7.4e+16, "900 K": 2e+18}, "fermi_level_above_the_conduction_band_bottom_eV": {"300 K": [-0.11, -0.05, 0.02, 0.14], "600 K": [-0.29, -0.17, -0.04, 0.12], "900 K": [-0.41, -0.31, -0.13, 0.08]}, "conductivity_mass_in_electron_masses": {"300 K": [1.2, 1.3, 1.3, 1.7], "600 K": [1.6, 1.6, 1.6, 2.1], "900 K": [2.0, 2.0, 2.1, 2.5]}, "seebeck_mass_in_electron_masses": {"300 K": [2.1, 2.1, 2.1, 2.2], "600 K": [2.1, 2.1, 2.1, 2.0], "900 K": [2.0, 2.0, 2.0, 1.9]}, "highest_power_factor_over_relaxation_time_1e10_W_per_m_K2_s": {"300 K": 10, "600 K": 20, "900 K": 25}, "doping_at_that_power_factor_per_cm3": {"300 K": 3e+20, "600 K": 4e+20, "900 K": 6e+20}, "seebeck_coefficient_at_that_power_factor_microvolt_per_K": {"300 K": -132, "600 K": -172, "900 K": -185}, "gap_of_these_bands_eV": 0.81}, "structure": {"cell": {"a": 7.047, "b": 7.173, "c": 7.476, "alpha": 71.29, "beta": 76.75, "gamma": 60.98}, "sites": [["Re", "2i", 0.0109, 0.2981, 0.0035], ["Re", "2i", 0.4241, 0.3204, 0.0112], ["Te", "2i", 0.1128, 0.359, 0.2929], ["Te", "2i", 0.1659, 0.85, 0.185], ["Te", "2i", 0.3411, 0.6799, 0.7449], ["Te", "2i", 0.3784, 0.1228, 0.7865]], "relaxed_in": "r²SCAN+rVV10", "starting_structure": "a calculated one from the Materials Project"}, "ground_state": {"method": "r²SCAN+rVV10", "program": "dft", "energy_above_hull_meV_per_atom": 60, "magnetic_order": "none"}, "notes_on_the_results": {"notes": ["The bands are r²SCAN's, corrected by a fit to HSE06's own levels at 40 k-points. Near the edges the fit misses a point that is left out of it by about 6 meV, on average.", "The bands have a gap of 0.81 eV, against a gap of 0.50 eV in r²SCAN with spin–orbit coupling. HSE06 was made self-consistent on a thin k-mesh, which can widen a narrow gap by about 0.05 eV.", "Within 0.3 eV of their bottom, the conduction bands have minima at a point near k = (−0.23, 0.42, 0.2) (2 valleys) and at a point near k = (0.25, 0.57, 0.17) (2 valleys, 0.29 eV higher). Here k is in the reciprocal axes of the conventional cell. Valleys with a barrier of under 15 meV between them count as one.", "The undoped crystal's own electrons and holes change the coefficient by 10 μV/K or more up to 10¹⁸ per cm³ at 600 K and up to 10¹⁹ at 900 K, and the second set's often at heavier doping and lower temperature too. Those values, of which some even have their sign reversed, hang on the gap, and on giving electrons and holes the same relaxation time.", "The undoped values hang on the gap, and the coefficient above all on the assumption that electrons and holes have the same relaxation time. At 600 K they hold only for a perfect crystal, since a real one's defects can outnumber so few carriers. At 300 K the gap is too wide for the sums to give them."]}, "run_times": {"this_property": ["r²SCAN single point, 2 runs (12 atoms): 8 s (36 k-points) and 58 s (140 k-points) on 4 vCPUs.", "r²SCAN single point with band energies, 2 runs (12 atoms, 100 k-points): 30 s (bands at 45 k-points) and 36 s (bands at 246 k-points) on 4 vCPUs.", "r²SCAN single point with band energies (12 atoms, 100 k-points, bands at 75 k-points): 10 s on 16 vCPUs (AMD EPYC).", "r²SCAN+SOC single point with band energies, 11 runs (12 atoms, 4×4×4 k-mesh): from 27 s (bands at 16 k-points) to 96 s (bands at 71 k-points) on 16 vCPUs, summing to 9.1 min.", "Gaussian-process model of a hybrid's correction to the bands, 3 runs: 2 to 3 s each on 4 vCPUs (AMD EPYC), summing to 8 s.", "HSE06+SOC single point with band energies, 4 runs (12 atoms, 18 k-points, light settings): from 75 s to 1.8 min (both of those: bands at 6 k-points) on 32 vCPUs, summing to 6.2 min.", "BoltzTraP2, band interpolation and Boltzmann transport (12 atoms, 10 bands, 528 irreducible k-points): 6 s on 4 vCPUs (AMD EPYC).", "BoltzTraP2, band interpolation and search for valleys (12 atoms, 10 bands, 528 irreducible k-points): 4 s on 4 vCPUs (AMD EPYC).", "Together these used 5.9 vCPU-hours."]}}